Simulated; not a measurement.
{"formula": "EuRh(PO4)2", "space_group": "C2/m", "property": "plasma frequency and Fermi velocity", "method": {"name": "r²SCAN", "program": "The DFT code and BoltzTraP2 26.3.1", "known_error": "In our tests on 28 metals, its plasma frequencies missed the measured ones by 13% in the median and were mostly too high, most of all in the magnets Fe and FeSn, at 1.7 and 2.6 times the measured."}, "notes": ["BoltzTraP2 interpolated the bands from 569 irreducible k-points. The sums over the Fermi surface are at 300 K, without spin–orbit coupling. The plasma frequency is Drude's, unscreened. All electrons are taken to have one mean free path λ, which isn't calculated. Correlations that make electrons heavier are left out.", "r²SCAN puts europium's filled 4f states too high, so the real crystal may be a semiconductor, with no Fermi surface.", "These are the figures of the magnetic order that is given, and can change much with that order.", "The remaining notes are on the crystal's structure and ground state.", "r²SCAN can make the volume of a compound of divalent Eu 5% too small. It also binds trivalent Eu too weakly, by about 0.6 eV for each Eu atom beyond its usual error, in our test against measurement.", "r²SCAN can choose the wrong magnetic order in a metal."], "caution": "Some of these results are doubtful; see the notes after them.", "values": {"plasma_frequency_eV": 0.7, "rms_fermi_velocity_1e5_m_per_s": 0.58, "resistivity_times_mean_free_path_1e-16_ohm_m2": 76.5, "lowest_plasma_frequency_eV": 0.06, "highest_plasma_frequency_eV": 0.87, "resistivity_times_mean_free_path_along_best_axis_1e-16_ohm_m2": 44.0, "resistivity_times_mean_free_path_along_worst_axis_1e-16_ohm_m2": null, "spin_polarisation_of_current_percent": -84}, "structure": {"cell": {"a": 7.896, "b": 5.232, "c": 7.1, "beta": 93.29}, "sites": [["Eu", "2a", 0, 0, 0], ["Rh", "2c", 0, 0, 0.5], ["P", "4i", 0.3676, 0, 0.7179], ["O", "4i", 0.2486, 0, 0.5426], ["O", "4i", 0.2938, 0, 0.9113], ["O", "8j", 0.0181, 0.2562, 0.2872]], "relaxed_in": "r²SCAN", "starting_structure": "a calculated one, made by putting other elements into a structure from the Materials Project or the Crystallography Open Database and relaxing it with the learned potential PET-OMat"}, "ground_state": {"method": "r²SCAN", "program": "dft", "energy_above_hull_meV_per_atom": 13, "magnetic_order": "ferrimagnetic", "kind_of_order_is_decided_in_this_method": false}, "notes_on_the_results": {"notes": ["The plasma frequency is 0.87 eV along b, 0.84 along a and 0.06 normal to the ab plane, with a root mean square of 0.70.", "The resistivity times λ is 44.0 × 10⁻¹⁶ Ω m² along b, 61.1 along a and 6600 normal to the ab plane, with a harmonic mean of 76.5. A product of over 999 isn't given as a value, since it is only rough, and the k-mesh's noise can make it far too low.", "The mean plasma frequency is 0.20 eV for the majority spin and 0.67 eV for the minority spin, which add in squares. In these sums the two spins have 0.28 and 0.40 states per eV and atom, with root-mean-square velocities of 0.25 and 0.72 × 10⁵ m/s. With one relaxation time, the current's spin polarisation is 84%, in favour of the minority spin.", "A plasma frequency under 0.2 eV may be mostly the k-mesh's noise.", "The remaining notes are on the crystal's structure and ground state.", "Another structure of this formula, one built by analogy with a form of SrTiP₂O₈, in space group C2/c, lies 9 meV per atom below the crystal.", "Its Eu has a moment of about 6 μB, which marks it as trivalent, or nearly so. The real trivalent ion has no moment in its ground state, since its orbital moment, which is left out here, cancels its spin. r²SCAN also puts its one empty majority-spin 4f level at or just above the Fermi level, which closes any real gap or makes it far too narrow.", "The magnetic order is undecided, since the lowest states are too close to rank with confidence.", "The ground state's Fermi level lies about 0.3 eV below a gap of about 1.7 eV, with 2 holes between them for every 24 atoms. r²SCAN puts europium's filled 4f states too high, which often closes a gap, and then makes its magnetic order unreliable. In that functional the crystal's electrons nearly fill whole bands, so the real one may well be a semiconductor."]}, "run_times": {"this_property": ["r²SCAN single point with band energies, 6 runs (24 atoms, 363 k-points, spin-polarised): from 46 s (bands at 285 k-points) to 3.3 min (bands at 320 k-points) on 16 vCPUs, summing to 11 min.", "BoltzTraP2, band interpolation and Boltzmann transport, 3 runs (24 atoms, 11 bands): from 3 s (81 irreducible k-points) to 4 s (569 irreducible k-points) on 4 vCPUs (AMD EPYC), summing to 11 s.", "Together these used 2.9 vCPU-hours."]}}